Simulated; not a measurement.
{"formula": "Y2Pt2O7", "space_group": "Fd-3m", "property": "electric field gradients and quadrupole couplings", "method": {"name": "r²SCAN", "program": "dft", "known_error": "In our tests on 74 crystals, 83 quadrupole couplings of various elements lay typically 10% from the measured ones, and within 25% four times in five, though small ones can be far off."}, "notes": ["The gradients are for atoms at rest. Vzz is the tensor's principal value of largest size. A coupling is the size of eQVzz/h, for the isotope's tabulated quadrupole moment Q (Stone, IAEA, INDC(NDS)-0833, 2021). A site's number counts its element's sites in the structure's order.", "Spin–orbit coupling is left out, which can move the gradients at and beside Pt. In our tests it moved some heavy elements' by next to nothing, and Bi's in Bi₂Se₃ by over half.", "The remaining notes are on the crystal's structure and ground state.", "In our tests on compounds of Rh, Ir, Pd, Pt or Au with oxygen or a halogen, the gap in r²SCAN was typically 30 to 50% narrower than HSE06's, which may itself be too wide."], "caution": "Some of these results are doubtful; see the notes after them.", "values": {"sites": {"Y": {"Vzz_1e21_V_per_m2": -9.72, "asymmetry": 0.0}, "Pt": {"Vzz_1e21_V_per_m2": null}, "O1": {"Vzz_1e21_V_per_m2": 0.0}, "O2": {"Vzz_1e21_V_per_m2": -12.1, "asymmetry": 0.89, "Vzz_axis": "along ⟨110⟩", "isotope": "17O", "quadrupole_coupling_size_MHz": 7.5, "highest_NQR_line_MHz": 2.02}}}, "structure": {"origin_choice": 2, "cell": {"a": 10.185}, "sites": [["Y", "16c", 0, 0, 0], ["Pt", "16d", 0.5, 0.5, 0.5], ["O", "8a", 0.125, 0.125, 0.125], ["O", "48f", 0.4102, 0.125, 0.125]], "relaxed_in": "r²SCAN", "starting_structure": "a calculated one from the Materials Project"}, "ground_state": {"method": "r²SCAN", "program": "dft", "energy_above_hull_meV_per_atom": 0, "magnetic_order": "none"}, "notes_on_the_results": {"notes": ["In 10²¹ V/m², Vzz comes out as +7.68 (asymmetry 0.00) at Pt. That isn't given as a value, since it's what is left of large parts that cancel, on which our codes have disagreed.", "By Löwdin's projections, O2's p orbital along the axis of Vzz holds 1.83 electrons, and the two across it 1.56 each on average. These counts move charge from anions to cations, so they compare only between sites with like neighbours, and to about 0.03 electron. In our tests such counts followed large changes of a gradient, but not always those of about 10%.", "Where the asymmetry is near 1, Vzz's sign and axis say little."]}, "run_times": {"this_property": ["r²SCAN single point with electric field gradients (22 atoms, 5×5×5 k-mesh): 9 s on 4 vCPUs (AMD EPYC).", "r²SCAN single point (22 atoms, 5×5×5 k-mesh): 12 s on 4 vCPUs (AMD EPYC).", "Together these used 84 vCPU-seconds."]}}